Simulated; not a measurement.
{"formula": "Tl2BaPaCl8", "space_group": "Pmmm", "property": "effective masses", "method": {"name": "r²SCAN+rVV10 without spin–orbit coupling or phonons, as the bare bands' conductivity masses, averaged over each edge's carriers at 300 K", "program": "The DFT code and BoltzTraP2 26.3.1"}, "notes": ["A carrier's mass is the harmonic mean over directions.", "The distance to the next band is the least at one k-point, among the states within 0.1 eV of the edge.", "The moments are held in their order, which a real crystal may have lost at 300 K. Another order, even of nearly the same energy, can halve or double a heavy mass.", "Values are capped at 50 mₑ. A heavier mass is only rough, and the interpolation's noise can make it far too light.", "In reality an actinide's 5f bands are much changed by spin–orbit coupling and by correlation, which are left out, so the figures for any edge that is made of them are only a rough guide.", "The remaining notes are on the crystal's structure and ground state.", "Few compounds of Pa have been made, so a missing competing phase is likelier than usual.", "A partly filled 5f shell has several states in r²SCAN, and a calculation can end in one that is up to 0.1 eV per atom above the lowest, with another gap and another ranking of the magnetic orders.", "r²SCAN puts the filled 5f levels of protactinium too high and the empty ones too low, so the real gap may be much wider than r²SCAN's, as it was by 1.5 to 2 eV in our tests of three dioxides.", "With spin–orbit coupling a gap in r²SCAN+rVV10 is usually too narrow, so it needn't be nearer the real one than the gap without.", "r²SCAN+rVV10 can choose the wrong magnetic order, or give one to a crystal that really has none."], "caution": "Some of these results are doubtful; see the notes after them.", "structure": {"cell": {"a": 4.937, "b": 7.51, "c": 9.848}, "sites": [["Tl", "2q", 0, 0, 0.2484], ["Ba", "1f", 0.5, 0.5, 0], ["Pa", "1h", 0.5, 0.5, 0.5], ["Cl", "2m", 0, 0.2522, 0], ["Cl", "2n", 0, 0.2972, 0.5], ["Cl", "4v", 0.5, 0.278, 0.2814]], "relaxed_in": "r²SCAN+rVV10", "starting_structure": "a calculated one from the Alexandria database"}, "values": {"electron_mass_mₑ": "over 50", "electron_masses_by_direction_mₑ": {"along b": 41, "along a": "over 50", "along c": "over 50"}, "electron_density_of_states_mass_mₑ": 14, "effective_density_of_conduction_states_at_300_K_per_cm3": 1.4e+21, "distance_to_the_next_conduction_band_of_its_spin_eV": 0.06, "hole_mass_mₑ": 48, "hole_masses_by_direction_mₑ": {"along a": 16, "along c": "over 50", "along b": "over 50"}, "hole_density_of_states_mass_mₑ": 16, "effective_density_of_valence_states_at_300_K_per_cm3": 1.6e+21, "distance_to_the_next_valence_band_of_its_spin_eV": 1.41}, "ground_state": {"method": "r²SCAN+rVV10", "program": "dft", "energy_above_hull_meV_per_atom": 53, "magnetic_order": "antiferromagnetic"}, "notes_on_the_results": {"notes": ["Electrons: 40.9 mₑ along b, 64 along a and 220 along c, with a harmonic mean of 67. Their density-of-states mass, with all bands and valleys, is 14.4 mₑ. At the edge's own wavevector, the next band of its spin lies 0.11 eV higher. Among the states within 0.1 eV of the edge, that vertical distance falls to about 0.06 eV.", "Holes: 16.0 mₑ along a, 68000 along c and over 100000 along b, with a harmonic mean of 47.9. Their density-of-states mass, with all bands and valleys, is 15.8 mₑ. At the edge's own wavevector, the next band of its spin lies 1.41 eV lower. Among the states within 0.1 eV of the edge, that vertical distance is no smaller.", "The gap of these bands, 0.93 eV, is well under HSE06's, 3.11, so their edges may be other states than the real ones, or have other shapes.", "The magnetic cell is twice as large as the crystal's primitive cell. That folds the bands, so the next band can be the same one, brought from another wavevector.", "The remaining notes are on the crystal's structure and ground state.", "The crystal's relaxation began in space group P2/m with 12 atoms in the primitive cell, and ended within 0.03 Å of the higher symmetry of space group Pmmm.", "The crystal's strongest bonds, judged by their lengths, formed layers before its relaxation, and now form a three-dimensional network.", "The ground state's moments on protactinium are the spins alone, without the orbital moments that spin–orbit coupling brings. The real moments on protactinium, and their order, may be quite different, or they may vanish."], "on_the_method": {"known_error": "We have no test on magnets or on bands as narrow as its electrons' and holes', whose masses depend strongly on the functional, and whose real carriers often hop as small polarons."}}, "run_times": {"this_property": ["r²SCAN+rVV10 single point with band energies, 5 runs (24 atoms, 63 k-points, spin-polarised): from 20 s (bands at 24 k-points) to 6.2 min (bands at 320 k-points) on 16 vCPUs, summing to 11 min.", "BoltzTraP2, band interpolation and Boltzmann transport (24 atoms, 10 bands, 24 irreducible k-points): 6 s on 4 vCPUs (Intel Xeon).", "Together these used 2.9 vCPU-hours."]}}